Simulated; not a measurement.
{"fragment": "CH3N(CH2)CHCN(CH3)CH3", "formula": "C6H12N2", "face": "Co(0001)", "about": "Part of a network of reactions for the thermal atomic layer deposition of Co on itself. The slab was cut from the crystal at rev-vdW-DF2's lattice (a = 2.478, c = 4.003 Å), and is 6.0 Å thick, with its lowest 50% of atoms held. It's a magnet in rev-vdW-DF2, with up to 1.7 μB on an atom, and the learned potentials that proposed its structures take no spin. In rev-vdW-DF2's tests of this slab with Cl, CO and an adatom, a finer k-mesh than the energies' moved an energy of adsorption by up to 0.02 eV (1.2%), a wider cell (where the site was the same) by 0.01 eV (0.7%), and more held layers by 0.02 eV (0.9%), where the percentages are of those energies' mean size. r²SCAN+rVV10 makes the clean slab a stronger magnet than rev-vdW-DF2 does (1.80 μB an atom against 1.67), and can stand apart on it: counted from CH₄ and H₂, it puts a C atom 0.67 eV higher, against at most 0.13 on the pure metals without spin.", "method": "Plane-wave PAW DFT. rev-vdW-DF2 made the structures and vibrations, from starts that learned potentials proposed, and r²SCAN+rVV10, optB88-vdW and RPBE are single points on those structures. optB88-vdW is close kin to rev-vdW-DF2, so their agreement shows little, and RPBE has no dispersion, so it binds large fragments too weakly. A star marks what is adsorbed. Each fragment is alone in its cell on a clean face, where a film that grows is crowded and rough. Energies are electronic, with no zero-point energy unless they say so. The slab is Co64, with its lowest 32 atoms held, in a cell of 0.85 nm² by 22.5 Å, with a dipole correction. Its k-mesh is 2×2 shifted for structures and 3×3 shifted for energies, which are extrapolated from a Gaussian smearing of 0.2 eV. Each energy had a search for lower electronic states. rev-vdW-DF2's also tested for a magnet, and the other methods have spin only where it found one. Free molecules and solids were relaxed in rev-vdW-DF2 too, in cells and meshes of their own, and each method has one cutoff for them and the slab. Atoms count as bonded within 1.22 times the sum of their covalent radii plus 0.1 Å, and hollows of different stacking aren't told apart. Wavenumbers are with the slab held still, so by the reduced mass the stretch of a bond to one of its atoms is too low, by up to about half where that atom is much the lighter.", "search": "The learned potential PET-MAD relaxed 112 starts, which were made by docking it at random sites. It then tried 96 changes to the lowest. Another learned potential relaxed 144 more starts. DFT relaxed 2 of the proposed structures.", "known_errors": ["Against 9 binding energies of H, O and small molecules on Ru, Rh and Ir, derived from measurements, the mean absolute error was 0.33 eV (29% of the mean size) in rev-vdW-DF2, 0.49 (43%) in r²SCAN+rVV10, 0.33 (29%) in optB88-vdW and 0.29 (25%) in RPBE. In rev-vdW-DF2, all of them were too strong. RPBE's error is mostly that of NH₃ and two alkanes, which it binds too weakly or not at all. In rev-vdW-DF2, 7 differences between them of over 0.2 eV (0.61 on average) were 25% off, and 100% had the right sign. So rev-vdW-DF2 missed our pass mark (0.2 eV and 25%, with differences under 50% off and 85% right in sign). Trends between faces are barely tested. No measured case had a halogen, a precursor or a large ligand, or was on Mo or a compound.", "A random 75 early fragments were searched again, about three times as hard and from another seed. In rev-vdW-DF2 that found a state over 0.1 eV lower (3% of a mean formation energy) in 6 of them, by at most 0.8 eV. The larger ones among them had had about 50 to 65 starts on PET-MAD, where later ones have 112."], "first_starts_that_became_something_else_on_PET-MAD": {"cyclo[CH(CN(CH3)2)CH2N(CH3)]*": 1, "cyclo[CCN(CH3)2CH2N(CH3)]* + H*": 1, "CH3N(CH2)CCN(CH3)CH3* + H*": 1}, "formation_energy_eV": {"reaction": "6 CH4(g) + 2 NH3(g) → CH3N(CH2)CHCN(CH3)CH3* + 9 H2(g)", "rev-vdW-DF2": 5.5, "r²SCAN+rVV10": 6.33, "optB88-vdW": 5.55, "RPBE": 9.1, "range": "3.60 eV, 54% of their mean size (0.83 eV without RPBE)", "signs": "agree"}, "in_rev-vdW-DF2": {"bonded": "C to 2 Co; N to 1 Co (×2); C to 1 Co; C to 3 Co", "bonds_to_the_slab_Å": {"C1–Co(s)": [2.09, 2.2], "N4–Co(s)": [1.98], "C9–Co(s)": [2.06], "C11–Co(s)": [1.94, 2.07, 2.31], "N12–Co(s)": [2.08]}, "own_bonds_Å": {"C1–N4": 1.47, "N4–C5": 1.48, "N4–C9": 1.46, "C9–C11": 1.42, "C11–N12": 1.46, "N12–C13": 1.48, "N12–C17": 1.48}, "bader_charge_e": -0.75, "bader_charges_e": {"C1": -0.02, "N4": -0.97, "C5": 0.3, "C9": 0.15, "C11": -0.04, "N12": -0.97, "C13": 0.29, "C17": 0.3}, "work_function_eV": {"clean": 5.21, "with_it": 3.48}, "d_band_centre_of_the_bonded_atoms_when_clean_eV": -1.39, "moment_of_the_cell_μB": {"clean": 106.89, "with_it": 104.61}, "largest_move_of_a_slab_atom_Å": 0.1, "wavenumbers_cm-1": "98 102 114 153 174 194 204 252 268 277 286 300 317 333 384 429 448 498 515 540 581 775 801 863 963 964 999 1022 1034 1071 1111 1132 1136 1160 1189 1219 1229 1331 1348 1368 1385 1394 1408 1421 1423 1429 1432 1441 2807 2870 2872 2883 2891 2939 2952 2962 2986 2997 3011 3027", "poses_and_their_eV_above_it_on_the_structures_mesh": [["C to 2 Co; N to 1 Co (×2); C to 1 Co; C to 3 Co", 0.0], ["C to 1 Co (×2); N to 1 Co (×2); C to 3 Co", 0.28]], "structure_Å": "C1 0.00 0.00 1.74; H2 -0.75 0.69 2.18; H3 -0.13 -0.99 2.23; N4 1.36 0.53 1.94; C5 1.49 1.54 3.01; H6 0.76 2.34 2.84; H7 1.33 1.06 3.99; H8 2.50 1.96 2.96; C9 2.36 -0.53 2.00; H10 2.15 -1.27 2.79; C11 3.67 -0.23 1.56; N12 4.82 -0.93 2.13; C13 4.54 -2.11 2.96; H14 4.12 -1.82 3.94; H15 5.49 -2.65 3.12; H16 3.84 -2.78 2.43; C17 5.74 -0.04 2.86; H18 6.69 -0.56 3.03; H19 5.92 0.88 2.27; H20 5.30 0.25 3.83; Co(s) 0.10 -1.21 0.03; Co(s) -1.07 0.91 0.05; Co(s) 1.40 0.99 0.01; Co(s) 2.63 -1.23 0.08; Co(s) 5.16 -1.23 0.10; Co(s) 3.91 0.98 0.07"}, "run_times": ["a search for a fragment's poses with the learned potential PET-MAD (84 atoms): 612 s on 16 vCPUs (AMD EPYC).", "relaxations with a learned potential, and not DFT (84 atoms): 11 s on one shared H100.", "rev-vdW-DF2 relaxation of a slab, 3 runs (64 to 84 atoms): 82 to 350 s each on 16 vCPUs (AMD EPYC, Intel Xeon).", "rev-vdW-DF2 single point on a slab, with a search for lower electronic states, 3 runs (64 to 84 atoms): 138 to 294 s each on 16 vCPUs (Intel Xeon).", "r²SCAN+rVV10 single point on a slab, with a search for lower electronic states, 2 runs (64 to 84 atoms): 241 to 329 s each on 16 vCPUs (AMD EPYC).", "optB88-vdW single point on a slab, with a search for lower electronic states, 2 runs (64 to 84 atoms): 243 to 277 s each on 16 vCPUs (AMD EPYC, Intel Xeon).", "RPBE single point on a slab, with a search for lower electronic states, 2 runs (64 to 84 atoms): 124 to 218 s each on 16 vCPUs (AMD EPYC, Intel Xeon).", "rev-vdW-DF2 force constants of an adsorbate by finite differences in the DFT code, 4 runs (84 atoms): 526 to 1,810 s each on 16 vCPUs (AMD EPYC, Intel Xeon)."]}